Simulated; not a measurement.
{"material": "amorphous Si₄₀Al₃₁Hf₂₉ oxide", "nominal_atomic_percent": {"Al": 10.9, "Hf": 10.19, "O": 64.85, "Si": 14.06}, "how_its_cells_were_made": "The learned potential PET-MAD-S 1.6 cooled 6 melts of about 100 atoms (starting temperature 4100 to 4500 K) at 89 to 98 K/ps, with its pressure corrected to DFT's, to 45% of their starting temperature, and then to 300 K in a few ps. VASP, in r²SCAN+rVV10 without spin, then relaxed each glass's atoms and volume at 0 K. Springs kept the hot anions from pairing. So fast a quench leaves more disorder than a real glass has, and the composition may really crystallise or unmix.", "cell": "Number 2 of 6. One cell's values scatter about the glass's.", "atoms_in_the_cell": {"Al": 12, "Hf": 10, "O": 66, "Si": 14}, "structure": {"method": "A learned potential's quench, last relaxed in r²SCAN+rVV10 by our DFT code.", "cubic_cell_side_angstrom": 10.838, "positions_angstrom": {"Al": [[4.51, 3.06, 3.12], [5.88, 4.59, 8.62], [2.63, 5.64, 9.34], [6.73, 1.45, 4.62], [6.68, 1.72, 1.46], [10.17, 5.73, 9.85], [1.51, 0.02, 4.56], [0.66, 2.83, 8.8], [1.22, 7.96, 10.12], [0.15, 6.95, 2.18], [5.5, 3.67, 5.89], [9.66, 7.82, 4.6]], "Hf": [[2.5, 7.62, 3.67], [4.81, 9.3, 1.89], [8.16, 10.1, 2.55], [10.59, 10.75, 8.79], [8.4, 5.76, 6.44], [1.05, 10.19, 1.68], [3.83, 3.31, 10.41], [6.98, 10.19, 10.17], [8.59, 2.78, 9.98], [9.2, 8.21, 8.27]], "O": [[3.06, 2.45, 3.83], [3.98, 4.39, 6.1], [0.33, 7.25, 3.97], [3.15, 10.06, 1.5], [6.38, 7.4, 5.88], [9.59, 4.51, 5.7], [5.93, 6.15, 3.55], [4.1, 7.29, 2.11], [3.36, 1.4, 10.38], [2.19, 3.62, 9.24], [2.98, 10.8, 5.47], [8.16, 0.88, 5.5], [8.26, 6.69, 4.44], [5.21, 8.94, 10.54], [10.24, 1.67, 9.66], [1.39, 3.38, 1.92], [1.39, 4.93, 5.71], [2.65, 6.08, 7.67], [7.62, 3.41, 1.06], [5.36, 0.43, 4.18], [0.25, 2.96, 7.13], [9.09, 6.09, 8.28], [5.88, 2.02, 6.49], [7.2, 4.7, 9.83], [6.21, 10.7, 1.37], [7.79, 2.33, 8.27], [7.56, 1.2, 2.96], [0.3, 8.77, 8.83], [9.38, 7.31, 10.36], [9.88, 10.47, 1.76], [7.6, 1.19, 10.81], [5.93, 3.1, 4.25], [0.94, 6.3, 9.61], [3.94, 4.69, 2.92], [4.78, 7.92, 8.08], [3.35, 9.97, 8.94], [6.58, 4.73, 6.97], [0.45, 2.99, 4.39], [5.54, 5.27, 1.02], [5.37, 2.85, 8.92], [9.1, 9.54, 4.45], [4.41, 5.08, 9.38], [1.53, 1.04, 8.45], [8.89, 9.94, 9.59], [10.18, 4.02, 9.62], [0.07, 0.37, 5.42], [0.9, 8.2, 1.05], [7.2, 8.61, 8.06], [2.7, 4.96, 0.36], [7.91, 6.06, 1.18], [10.81, 5.5, 1.03], [1.77, 6.07, 2.51], [2.97, 7.6, 9.95], [9.4, 7.77, 2.26], [9.5, 7.56, 6.36], [6.73, 8.67, 3.36], [6.09, 0.29, 8.64], [3.14, 6.77, 5.23], [1.23, 0.97, 3.0], [9.5, 10.1, 7.15], [5.32, 9.72, 6.25], [1.26, 10.51, 10.47], [7.62, 8.78, 0.83], [1.46, 9.4, 3.56], [5.06, 2.54, 1.49], [4.12, 9.03, 3.92]], "Si": [[8.56, 7.5, 0.91], [6.28, 1.75, 8.04], [4.1, 8.6, 9.38], [5.91, 8.47, 7.06], [1.49, 4.91, 1.41], [0.24, 3.81, 5.78], [4.84, 5.87, 2.38], [6.76, 7.33, 4.25], [4.41, 10.25, 5.0], [1.56, 2.54, 3.31], [9.4, 10.73, 5.62], [2.82, 5.5, 6.22], [2.49, 0.34, 9.57], [7.03, 4.85, 0.62]]}}, "density": {"method": "The volume that VASP's r²SCAN+rVV10 gave after the learned potential's quench.", "known_error": "It was 4% from the measured density (root mean square) in 45 oxide glasses and dense films.", "g_per_cm3": 4.64}, "thermal_conductivity": {"method": "Calculated by the harmonic theory of Allen and Feldman, in r²SCAN+rVV10 without spin, by our plane-wave PAW DFT code. That relaxed the cell's atoms again at its volume, to 0.003 eV/Å, and found its force constants by perturbation theory, at 500 eV and Γ. They were interpolated to 4×4×4 wavevectors, with the long-ranged forces of the Born charges. A mode's diffusivity sums its couplings to the others by the heat flux, and we gave that sum's delta function a Gaussian's standard deviation of 1.4 meV, which is four spacings of the lower half of the modes. The modes have Bose–Einstein statistics, and the structure is frozen at every temperature. Anharmonicity, the long free paths of sound waves, any electrons' heat and a film's interfaces are left out.", "known_error": "It usually reads low, and it failed its check on films. For about 55 bulk oxide glasses at room temperature, it gave a median 0.8 of the measured value, and 0.65 to 1.1 for eight in ten. About a quarter of those were measured as diffusivities, which we multiplied by our own heat capacities. For 19 oxide and nitride films the median was 0.8 too, but that range was 0.5 to 1.6, and it predicted the changes between one laboratory's films no better than assuming none. In–Zn and In–Ga–Zn oxides read 0.45 to 0.75, and no oxide of Hf or Zr could be checked. Other temperatures are nearly unchecked, and the cold values can be much lower still, as Si₃N₄'s was at 100 K.", "at_300_k_w_per_m_k": 0.794, "along_x_y_and_z_at_300_k_w_per_m_k": [0.832, 0.784, 0.766], "by_temperature_w_per_m_k": {"100 K": 0.369, "150 K": 0.526, "200 K": 0.643, "250 K": 0.729, "300 K": 0.794, "400 K": 0.88, "500 K": 0.932, "600 K": 0.965}}, "dielectric_response": {"method": "Perturbation theory in r²SCAN+rVV10 by our DFT code, on a shifted 2×2×2 mesh, with the ions' part from the harmonic modes at Γ. One soft mode can dominate that part in a cell.", "known_error": "These weren't themselves checked against measurements. In 356 oxide cells both constants were a median 2% above those of a method in VASP, whose static constant erred by about 25% against measured oxides. That one was 1.6 to 1.8 times too high for five of nine films with much La or Zr, and only 0.4 to 0.6 of the four highest measured constants, those of Nb₂O₅, SrTa₂O₆, LaLuO₃ and a bismuth borate.", "electronic_dielectric_constant": 2.97, "static_dielectric_constant": 8.9, "mean_born_charges_e": {"Al": 2.85, "Hf": 4.53, "O": -1.92, "Si": 3.39}}, "run_times": ["r²SCAN+rVV10 relaxation, perturbation theory with a field and Allen–Feldman sums in our DFT code (102 atoms): 558 s on 16 vCPUs (AMD EPYC)."]}